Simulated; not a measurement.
{"formula": "Zn3Sn2O7", "space_group": "Cmc2_1", "property": "band gap", "method": {"name": "HSE06, without phonons or spin–orbit coupling, but for the values that name the coupling", "program": "dft", "known_error": "In our tests on 31 oxides and halides of Zn, Cd, Ga, In, Ge, Sn or Sb, HSE06's gap was nearly always narrower than the measured one, by 0.55 eV on average."}, "notes": ["The change that spin–orbit coupling makes to the gap is from HSE06 made self-consistent with it."], "structure": {"cell": {"a": 18.785, "b": 5.327, "c": 5.312}, "sites": [["Zn", "4a", 0, 0.2465, 0], ["Zn", "8b", 0.2045, 0.2764, 0.0667], ["Sn", "8b", 0.1038, 0.2473, 0.5294], ["O", "4a", 0, 0.1204, 0.6242], ["O", "8b", 0.0745, 0.4185, 0.2014], ["O", "8b", 0.1358, 0.0826, 0.8558], ["O", "8b", 0.2056, 0.3692, 0.4386]], "relaxed_in": "r²SCAN", "starting_structure": "a calculated one from the Alexandria database"}, "values": {"band_gap_eV": 2.99, "gap_type": "direct", "valence_top_at": "Γ", "conduction_bottom_at": "Γ", "least_direct_gap_eV": 2.99, "band_gap_with_spin_orbit_eV": 2.99, "least_direct_gap_with_spin_orbit_eV": 2.99}, "ground_state": {"method": "r²SCAN", "program": "dft", "energy_above_hull_meV_per_atom": 55, "band_gap_eV": 1.88, "band_gap_with_spin_orbit_eV": 1.88, "magnetic_order": "none"}, "run_times": {"this_property": ["HSE06 single point with band energies (24 atoms, 36 k-points, bands at 5 k-points): 50 s on 16 vCPUs (AMD EPYC).", "HSE06 single point (24 atoms, 20 k-points): 23 s on 16 vCPUs (AMD EPYC).", "HSE06+SOC single point (24 atoms, 20 k-points): 2.6 min on 16 vCPUs (AMD EPYC).", "Together these used 62 vCPU-minutes."]}}